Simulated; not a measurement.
{"formula": "KLiNp2Br8", "space_group": "P-1", "property": "refractive index and optical absorption", "method": {"name": "r²SCAN+rVV10 by independent particles, moved to HSE06's gap, without excitons, local fields, phonons or spin–orbit coupling", "program": "dft", "known_error": "We have no test on magnets, and in our tests on 54 other crystals with direct gaps over 1.2 eV, it missed the refractive index measured below the gap by 3% on average."}, "notes": ["In a magnet one shift for all transitions is crude, and those within an ion's own shell, which colour many such crystals, are missing. With Np, spin–orbit coupling could lower the edge by anything from almost nothing to about 1.2 eV, and no value from this spectrum is corrected for that. If p, d or f levels of Np form a band edge, spin–orbit coupling mixes them, which can brighten a weak or forbidden transition, though not one that parity forbids, and can shrink the spread between polarisations. r²SCAN+rVV10 misplaces the f levels of Np, so the transitions from or to them are unreliable.", "Spin–orbit coupling, which is left out, splits a partly filled f shell, and may change the gap and this spectrum markedly.", "The onsets share the error of HSE06's gap. We have no test on such magnets, and in our tests on four magnetic dioxides of actinides HSE06 missed the measured gap by 0.3 eV on average.", "The remaining notes are on the crystal's structure and ground state.", "A partly filled 5f shell has several states in r²SCAN, and a calculation can end in one that is up to 0.1 eV per atom above the lowest, with another gap and another ranking of the magnetic orders.", "The ground state's moments on neptunium are the spins alone, without the orbital moments that spin–orbit coupling brings. The real moments on neptunium, and their order, may be quite different, or they may vanish.", "r²SCAN puts the filled 5f levels of neptunium too high and the empty ones too low, so the real gap may be much wider than r²SCAN's, as it was by 1.5 to 2 eV in our tests of three dioxides.", "With spin–orbit coupling a gap in r²SCAN+rVV10 is usually too narrow, so it needn't be nearer the real one than the gap without.", "r²SCAN+rVV10 can choose the wrong magnetic order, or give one to a crystal that really has none."], "caution": "The crystal's structure or ground state is in some doubt; see the notes after the results.", "structure": {"cell": {"a": 6.629, "b": 6.952, "c": 8.855, "alpha": 90.44, "beta": 91.1, "gamma": 93.57}, "sites": [["K", "1a", 0, 0, 0], ["Li", "1b", 0, 0, 0.5], ["Np", "2i", 0.4997, 0.4993, 0.2587], ["Br", "2i", 0.2423, 0.1588, 0.288], ["Br", "2i", 0.2489, 0.1542, 0.722], ["Br", "2i", 0.2563, 0.6548, 0.4977], ["Br", "2i", 0.2675, 0.6332, 0.9974]], "relaxed_in": "r²SCAN+rVV10", "starting_structure": "a calculated one from the Alexandria database"}, "values": {"refractive_index_at_long_wavelengths": 1.81, "electronic_permittivity": 3.28, "refractive_index_at_589_nm": 1.86, "refractive_index_at_589_nm_by_polarisation": {"at 35° from a": 1.79, "at 43° from b": 1.86, "at 21° from c": 1.92}, "birefringence_at_long_wavelengths": 0.108, "birefringence_at_589_nm": 0.137, "abbe_number": 23, "onset_of_direct_absorption_at_1_per_μm_eV": 3.29, "onset_above_band_gap_eV": 0.11, "onset_of_direct_absorption_at_10_per_μm_eV": 3.66, "direct_absorption_at_589_nm_per_μm": 0, "efficiency_of_an_ideal_solar_cell_0.5_μm_thick_by_direct_absorption_percent": 2.2}, "ground_state": {"method": "r²SCAN+rVV10", "program": "dft", "energy_above_hull_meV_per_atom": 96, "magnetic_order": "ferromagnetic", "kind_of_order_is_decided_in_this_method": false}, "notes_on_the_results": {"notes": ["Every transition is moved up by 1.47 eV, which makes the least direct gap 3.18 eV, as in HSE06. That is also its band gap.", "The transition across r²SCAN+rVV10's least direct gap, at Γ, is forbidden or nearly so: its Kane energy 2|p|²/m is under 0.01 eV. No transition at that point up to 3.0 eV higher has a mean Kane energy of 1 eV.", "Some polarisation reaches 1 per μm at 3.28 eV, and at 3.56 eV all of them do, a spread of 0.29 eV. The first polarisation lies at 12° from c and the last at 28° from a, 87° apart.", "Up to 10 eV, the mean ε₂, smoothed by 0.1 eV, has peaks of 0.82 at 3.7 eV, 0.94 at 5.4 eV, 3.8 at 7.3 eV and 3.8 at 7.8 eV.", "Sunlight (AM1.5G) offers 1.1 mA/cm² above the band gap of 3.18 eV, of which a film 500 nm thick on a mirror, with no reflection at its front, absorbs 0.8. With only the radiative loss of a perfect absorber with that gap, a film's efficiency would be 2.2%.", "The remaining notes are on the crystal's structure and ground state.", "The magnetic order is undecided, since the lowest states are too close to rank with confidence.", "The gap depends on the order: in r²SCAN+rVV10 and on the same k-points, another state, with opposed spins and no net moment, has a gap that is 0.06 eV wider."]}, "run_times": {"this_property": ["HSE06 single point with band energies, 2 runs (12 atoms, 24 k-points, bands at 6 k-points, spin-polarised): 8.3 to 11 min each on 16 vCPUs.", "PBEsol+U single point, 2 runs (12 atoms, 8 k-points, spin-polarised): 15 s to 2.3 min each on 4 vCPUs (Intel Xeon).", "PBEsol+U search for the lowest filling of the orbitals (12 atoms, 8 k-points, spin-polarised, light settings): 2.4 min on 4 vCPUs (Intel Xeon).", "r²SCAN+rVV10 single point with independent-particle optics, with its SCF unconverged (12 atoms, 128 k-points, 94 empty bands, spin-polarised): 10 min on 16 vCPUs (Intel Xeon).", "r²SCAN+rVV10 single point with independent-particle optics (12 atoms, 128 k-points, 94 empty bands, k·p interpolation between the k-points, spin-polarised): 17 min on 32 vCPUs (Intel Xeon).", "r²SCAN+rVV10 single point with independent-particle optics (12 atoms, 128 k-points, 1 k-point for the optics, 49 empty bands, spin-polarised): 10 min on 16 vCPUs (Intel Xeon).", "Together these used 20 vCPU-hours."]}}